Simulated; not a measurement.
{"material": "amorphous Sb₂₁Ge₁₀Te₅₉Se₁₀", "nominal_atomic_percent": {"Ge": 10.0, "Sb": 21.0, "Se": 10.0, "Te": 59.0}, "how_its_cells_were_made": "A learned potential (a NEP) cooled 6 melts of about 100 atoms (starting temperature 1200 K) at 0.7 to 2.1 K/ps, under 0.3 GPa, and another, PET-MAD, annealed them. VASP, in r²SCAN+rVV10 without spin, then relaxed each glass's atoms and volume at 0 K. The melts were cooled under a load, which was chosen to bring six trial glasses near their measured densities. So fast a quench leaves more disorder than a real glass has, and the composition may really crystallise or unmix.", "cell": "Number 3 of 6. One cell's values scatter about the glass's.", "atoms_in_the_cell": {"Ge": 10, "Sb": 20, "Se": 10, "Te": 58}, "structure": {"method": "A learned potential's quench, last relaxed in r²SCAN+rVV10 by our DFT code.", "cubic_cell_side_angstrom": 14.89, "positions_angstrom": {"Ge": [[12.65, 3.06, 12.71], [4.08, 5.13, 5.82], [8.71, 10.47, 6.62], [4.7, 1.76, 7.16], [3.13, 9.25, 10.38], [12.7, 9.84, 11.95], [0.72, 9.96, 10.51], [9.59, 5.11, 12.68], [7.32, 13.58, 14.69], [0.07, 4.04, 0.94]], "Sb": [[7.19, 13.96, 7.18], [0.95, 2.18, 12.13], [9.64, 7.22, 4.84], [11.42, 4.92, 8.9], [14.14, 5.98, 5.74], [9.04, 1.21, 0.22], [13.34, 7.73, 2.02], [6.91, 7.56, 14.13], [5.28, 10.09, 7.55], [7.97, 3.21, 6.19], [6.27, 11.48, 3.93], [1.9, 0.73, 1.9], [12.64, 12.54, 9.51], [1.38, 12.41, 7.35], [0.28, 11.69, 2.13], [7.93, 7.75, 10.03], [2.08, 1.65, 6.4], [9.51, 11.22, 12.89], [2.24, 7.1, 13.76], [11.8, 10.73, 4.25]], "Se": [[13.75, 1.18, 13.64], [8.55, 11.58, 0.44], [5.04, 12.45, 6.04], [11.14, 10.38, 10.22], [10.25, 2.84, 12.39], [14.27, 8.14, 11.32], [5.41, 4.07, 7.55], [6.17, 1.01, 5.42], [13.1, 6.7, 8.07], [7.1, 8.98, 5.72]], "Te": [[8.45, 0.24, 2.86], [9.39, 5.67, 0.4], [7.98, 13.67, 11.72], [0.79, 6.02, 2.53], [5.66, 0.54, 9.27], [14.35, 11.92, 12.04], [11.34, 1.26, 7.46], [11.26, 9.0, 13.92], [3.2, 3.77, 10.74], [0.29, 14.58, 8.84], [10.55, 3.33, 1.48], [13.72, 3.13, 10.31], [9.04, 5.76, 7.49], [5.48, 12.62, 12.94], [3.69, 11.71, 9.53], [5.47, 6.43, 4.05], [11.9, 5.68, 3.98], [3.09, 11.23, 2.87], [8.7, 1.3, 8.66], [2.99, 3.33, 4.33], [7.31, 5.35, 11.43], [10.5, 2.29, 4.96], [2.1, 14.61, 11.1], [2.38, 6.74, 7.1], [10.93, 9.08, 6.7], [14.88, 9.66, 0.27], [14.04, 3.23, 6.39], [12.02, 12.29, 1.56], [10.31, 9.1, 2.56], [2.25, 3.42, 14.49], [11.21, 6.59, 11.26], [6.89, 9.53, 12.07], [14.25, 9.21, 4.27], [3.23, 9.62, 12.98], [1.0, 13.66, 0.12], [5.2, 7.48, 9.16], [5.86, 1.99, 12.65], [14.48, 10.36, 8.1], [14.33, 13.6, 5.35], [10.84, 14.5, 10.97], [4.07, 0.12, 13.62], [3.09, 9.13, 5.84], [6.74, 2.83, 0.2], [13.33, 5.21, 14.11], [4.68, 5.8, 14.38], [6.1, 9.53, 1.11], [3.49, 8.67, 1.7], [14.35, 2.06, 2.63], [1.73, 6.06, 11.09], [2.18, 14.0, 4.23], [5.93, 13.85, 2.27], [8.84, 12.44, 4.85], [1.36, 3.69, 8.32], [11.66, 13.24, 13.37], [7.55, 4.62, 3.57], [11.72, 14.77, 2.59], [7.97, 11.41, 8.9], [11.6, 13.4, 6.74]]}}, "density": {"method": "The volume that VASP's r²SCAN+rVV10 gave after the learned potential's quench.", "known_error": "It was about 4% under the measured density in 32 chalcogenide glasses and films.", "g_per_cm3": 5.71}, "thermal_conductivity": {"method": "Calculated by the harmonic theory of Allen and Feldman, in r²SCAN+rVV10 without spin, by our plane-wave PAW DFT code. That relaxed the cell's atoms again at its volume, to 0.003 eV/Å, and found its force constants by perturbation theory, at 300 eV and Γ. They were interpolated to 4×4×4 wavevectors. The long-ranged forces of the Born charges are left out in this cell, where the filled and empty levels at that k-point, which may be a defect's, lie within 0.5 eV, and the levels there are smeared by 0.05 eV. A mode's diffusivity sums its couplings to the others by the heat flux, and we gave that sum's delta function a Gaussian's standard deviation of 0.29 meV, which is four spacings of the lower half of the modes. The modes have Bose–Einstein statistics, and the structure is frozen at every temperature. Anharmonicity, the long free paths of sound waves, any electrons' heat and a film's interfaces are left out.", "known_error": "It usually reads low, and it failed its check on changes. For about 35 chalcogenide glasses and films at room temperature, it gave a median of about 0.75 of the measured value, and 0.6 to 1.15 for eight in ten. Most bulk selenides read about 0.7, as did Ge₂Sb₂Te₅, the best-measured film, while one laboratory's films and two Te-rich glasses mostly read high. It followed the changes among bulk Ge–Ga–Se glasses, but among like tellurides it did worse than assuming none. Other temperatures are unchecked, and many such glasses soften or crystallise below 600 K.", "at_300_k_w_per_m_k": 0.149, "along_x_y_and_z_at_300_k_w_per_m_k": [0.157, 0.153, 0.138], "by_temperature_w_per_m_k": {"100 K": 0.14, "150 K": 0.145, "200 K": 0.148, "250 K": 0.149, "300 K": 0.149, "400 K": 0.15, "500 K": 0.15, "600 K": 0.15}}, "notes_on_the_results": {"remarks": ["1 of the 6 melts showed Bragg peaks at first, and ended amorphous only when cooled again, faster."]}, "run_times": ["r²SCAN+rVV10 relaxation, perturbation theory and Allen–Feldman sums in our DFT code (98 atoms): 1,000 s on 16 vCPUs (AMD EPYC)."]}